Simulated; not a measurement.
{"formula": "Li2CuSbS4", "space_group": "I-42m", "property": "spin–orbit splittings at the band edges", "method": {"name": "r²SCAN with spin–orbit coupling", "program": "dft", "known_error": "In our tests on 11 semiconductors with no atom heavier than tellurium, r²SCAN's split-off energies were typically 5% under the measured ones (in Carrier and Wei, arXiv:cond-mat/0403409), while its gaps are usually too narrow, and its spin splittings have had only one test against measurement (Sakano et al., arXiv:1205.3005)."}, "notes": ["The bands, and so the gap, were made self-consistent with spin–orbit coupling, with no atom moved.", "Coordinates of k are in the reciprocal axes of the conventional cell.", "The remaining notes are on the crystal's structure and ground state.", "r²SCAN puts Cu's and Ag's filled d levels too high, so such a compound's gap is typically 0.6 to 1.1 eV too narrow, and can close."], "values": {"r²SCAN_gap_without_the_coupling_eV": 1.04, "r²SCAN_gap_with_the_coupling_eV": 1.04, "valence_top_at": "Γ", "conduction_bottom_at": "zone-boundary point k = (0.5, 0.5, 0)", "valence_spin_splitting_meV": 0, "valence_spin_splitting_coefficient_α_eV_Å": "under 0.05", "conduction_spin_splitting_meV": 0, "conduction_spin_splitting_coefficient_α_eV_Å": "under 0.05"}, "structure": {"cell": {"a": 5.409, "c": 11.281}, "sites": [["Li", "4d", 0, 0.5, 0.25], ["Cu", "2a", 0, 0, 0], ["Sb", "2b", 0, 0, 0.5], ["S", "8i", 0.245, 0.245, 0.1206]], "relaxed_in": "r²SCAN", "starting_structure": "a calculated one from the Alexandria database"}, "ground_state": {"method": "r²SCAN", "program": "dft", "energy_above_hull_meV_per_atom": 21, "magnetic_order": "none"}, "notes_on_the_results": {"notes": ["Without the coupling, the valence edge at Γ has three levels within 58 meV. With it, the second pair of levels there lies 57 meV lower than the first, and the third 79 meV lower. The closest fit to one threefold level has a split-off energy of 41 meV. That doesn't count as a value, since unrelated levels can fit so small an energy by chance.", "Without the coupling, the conduction edge isn't a threefold level that lies clear of the other bands, so it gets no split-off energy.", "Spins at the valence edge: the band's two branches lie within 1 meV of each other. Near Γ they have no splitting that is linear in k, or one with a coefficient under 0.05 eV Å. The fit gives about 0.029, which is too small to be resolved here.", "Spins at the conduction edge: the band's two branches lie within 1 meV of each other. Near the zone-boundary point k = (0.5, 0.5, 0) they have no splitting that is linear in k, or one with a coefficient under 0.05 eV Å. The fit gives about 0.014, which is too small to be resolved here."]}, "run_times": {"this_property": ["r²SCAN+SOC single point with band energies (8 atoms, 75 k-points, with a search for the band edges over many further k-points): 12 s on 16 vCPUs (AMD EPYC)."]}}